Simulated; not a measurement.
{"material": "amorphous SiO₂/largely crystalline HfO₂ with an oxide layer of 75% Ba and 25% Po", "family": "dipole layers between amorphous silica and largely crystalline hafnia", "design": {"dopant": "Ba", "codopant": "Po", "share": 25}, "added_cations_1e14_per_cm2": {"Ba": 5.44, "Po": 1.81}, "method": "Learned potentials made this structure. NEP89 quenched the two films, and PET-MAD relaxed them, and then, with every mass set to 25 u, melted the middle of the stack at 5000 K, held it at 3200 K for 4.5 ps, cooled it to 1400 K in 9 ps and then to 100 K, and relaxed it. r²SCAN at 500 eV (PAW, Γ point, dipole correction) then relaxed it for up to 12 steps, towards 0.12 eV/Å. Atoms tagged 0 stayed where the potentials put them, and those tagged 2 moved as one body. The undoped stacks' and crystalline oxides' values were calculated beforehand in the DFT code, with the same PAW files. A threshold shift is the vacuum step of a blank, which is the same stack with a layer of HfO₂, less this stack's.", "check_against_measurements": "This method missed its check: for six elements, differences between mean shifts were 0.32 V off, where 0.25 was allowed and predicting no change gives 0.44. That supports a large change's direction, and not its size. The other quantities are unchecked. No measured shift was compared for Ba. No measured shift was compared for Po.", "limits": "There is no silicon channel, gate metal or fixed charge, and the layer was put at the interface by hand. The potentials have no explicit long-range electrostatics. PET-MAD's energies favour large dipoles more than r²SCAN's do, so it probably exaggerates differences between layers. The slab's free faces can set its gap. The melt's height is fixed by an assumed volume for each oxide, which the added thickness mostly repeats.", "note": "This is one small glass. Its step scatters from glass to glass by 0.6 to 1.2 V, depending on the layer, so only the mean of many is a prediction. A state's shares are as the DFT code divides it among the atoms, and another division would give other shares.", "zero_of_the_shifts": "The blank only adds HfO₂ to HfO₂, which should shift nothing, yet its vacuum step lies 0.26 ± 0.05 V from that of the stack with no layer, for an unknown cause. So the zero of these shifts is unsure by about that much, and those from the blank were mostly more negative than the measured ones.", "threshold_shift_of_all_cells_V": {"mean": -1.208, "standard_error": 0.083, "cells": 128, "mean_from_the_stack_with_no_layer": -0.944}, "r2SCAN": {"vacuum_step_hafnia_less_silica_eV": 0.115, "slab_gap_eV": 3.814, "highest_filled_state_shares": {"Si": 0.0, "O": 0.9, "Hf": 0.04, "Ba": 0.0, "Po": 0.06}, "lowest_empty_state_shares": {"Si": 0.04, "O": 0.52, "Hf": 0.02, "Ba": 0.02, "Po": 0.41}, "threshold_shift_V": -1.533, "largest_force_left_eV_per_angstrom": 0.084, "dopants": {"Ba": {"effective_coordination_number": 5.74, "oxygen_bond_angstrom": 2.717, "share_of_its_oxygens_on_Si": 0.64, "share_of_its_oxygens_on_Hf": 0.36}, "Po": {"effective_coordination_number": 3.45, "oxygen_bond_angstrom": 2.057, "share_of_its_oxygens_on_Si": 0.14, "share_of_its_oxygens_on_Hf": 0.71}}, "Si_O_Si_bridges": 44, "oxygens_on_one_Si": 9, "O_O_bonds": 0}, "structure_from_the_learned_potentials": {"cell_angstrom": [10.5, 10.5, 30.0], "elements": "Si O O Si Si Si Si O O Si Si O Si O O O O O O Si O O Si O O O O Si O Si O Si O O O O O O Si O O O Si O Si O Si Si O Si O Si Si O O Si O O O O O O O Si O Si O O O O O O O O O Hf Hf Hf O O O Hf O Hf O Hf O Hf Hf Hf O O O Hf O O Hf Hf O O Hf Hf O O O Hf O O Hf O O Hf O O O O O Hf Hf O O Hf O O Hf O O Hf Hf O O O O O O O O O O O Hf O O O O O O Ba Ba O O Ba Ba O O O Po Ba Ba O Po O", "tags": "000110000011010101110110011001011111011101001111100011011110010010101010121212222212222122112112112121211122111211212122112212222111211211211122111111111111111111", "positions_angstrom": [[0.76, 0.581, 6.058], [4.452, 4.374, 8.223], [8.65, 3.185, 6.946], [2.416, 5.244, 11.185], [9.867, 4.194, 10.743], [4.683, 7.5, 6.757], [5.706, 1.906, 6.15], [0.191, 9.733, 6.764], [2.17, 0.05, 5.405], [8.631, 1.666, 6.357], [6.292, 7.205, 10.736], [4.676, 7.493, 10.569], [9.533, 9.768, 7.907], [7.282, 4.486, 13.892], [4.379, 6.017, 6.144], [0.907, 4.551, 11.17], [1.183, 1.844, 6.983], [1.149, 0.117, 11.518], [7.128, 3.35, 11.548], [8.195, 1.905, 11.974], [5.341, 3.475, 5.885], [5.584, 10.091, 9.477], [7.464, 4.768, 12.264], [3.704, 10.429, 7.66], [3.813, 7.754, 8.113], [6.715, 2.692, 16.015], [0.587, 7.021, 14.0], [9.352, 4.511, 7.55], [2.787, 3.875, 6.247], [2.511, 1.7, 14.747], [4.206, 8.718, 5.766], [7.73, 3.034, 14.773], [10.343, 9.732, 9.341], [7.428, 1.951, 13.528], [9.523, 2.701, 11.284], [7.379, 0.859, 10.973], [7.197, 1.58, 5.607], [6.954, 8.648, 11.144], [3.583, 3.409, 9.275], [6.468, 6.013, 11.844], [8.646, 0.603, 7.6], [2.833, 5.83, 12.578], [1.56, 3.396, 7.194], [2.054, 3.38, 8.739], [3.323, 7.579, 9.627], [3.029, 3.199, 14.386], [10.279, 8.141, 13.196], [0.326, 0.474, 12.916], [2.329, 8.81, 10.084], [7.62, 7.162, 7.906], [9.89, 1.242, 5.364], [4.726, 0.668, 8.69], [6.296, 10.156, 10.945], [3.528, 0.563, 14.216], [8.622, 8.436, 7.902], [0.824, 9.324, 10.566], [7.049, 6.761, 9.376], [4.036, 1.85, 9.624], [9.257, 3.096, 15.188], [9.582, 4.357, 9.146], [0.354, 4.46, 6.915], [0.183, 8.198, 11.571], [4.675, 0.869, 5.43], [4.265, 4.461, 6.599], [9.272, 0.7, 12.61], [3.661, 10.243, 6.035], [2.452, 6.247, 9.883], [8.454, 5.859, 7.321], [8.682, 8.017, 13.407], [5.608, 1.663, 7.767], [3.521, 4.06, 10.754], [6.298, 7.531, 7.018], [2.122, 1.44, 16.266], [6.523, 1.609, 24.634], [4.904, 8.465, 21.011], [5.085, 1.608, 23.108], [1.196, 7.381, 16.035], [10.34, 5.103, 23.104], [6.197, 10.356, 22.821], [8.968, 5.102, 24.572], [3.671, 6.863, 22.628], [10.335, 1.607, 23.105], [9.256, 9.616, 18.504], [5.082, 8.609, 23.113], [3.669, 10.361, 22.625], [7.67, 10.356, 24.206], [8.929, 3.347, 22.62], [3.887, 6.76, 20.413], [7.673, 6.855, 24.206], [7.673, 3.352, 24.204], [7.402, 7.37, 18.892], [8.247, 2.984, 18.534], [3.711, 8.613, 24.586], [8.177, 8.345, 17.154], [4.779, 6.587, 18.61], [8.923, 6.857, 22.621], [2.728, 0.412, 20.692], [5.832, 10.155, 20.099], [1.271, 8.608, 24.633], [7.782, 5.18, 20.194], [2.42, 6.857, 24.21], [9.148, 3.53, 20.306], [6.206, 3.356, 22.812], [1.464, 8.915, 17.287], [0.967, 10.416, 19.872], [4.048, 3.369, 20.388], [0.956, 3.355, 22.813], [6.528, 5.104, 24.633], [9.004, 10.402, 20.466], [6.832, 6.772, 16.539], [0.156, 3.672, 18.967], [2.422, 3.355, 24.207], [7.525, 8.994, 20.694], [10.228, 5.223, 20.972], [0.949, 6.857, 22.82], [4.988, 5.125, 21.042], [0.947, 10.358, 22.819], [1.012, 5.417, 19.112], [2.418, 10.358, 24.21], [8.963, 8.607, 24.576], [7.591, 9.721, 15.823], [6.648, 2.003, 18.023], [3.713, 1.608, 24.582], [3.678, 3.354, 22.624], [8.654, 7.046, 20.525], [6.198, 6.858, 22.822], [1.276, 5.105, 24.633], [10.334, 8.608, 23.106], [5.089, 5.105, 23.109], [9.684, 7.693, 16.252], [3.809, 10.105, 19.346], [2.06, 7.376, 19.812], [8.919, 10.358, 22.619], [2.786, 4.912, 19.877], [9.872, 1.71, 20.982], [6.523, 8.606, 24.636], [7.385, 1.042, 20.008], [2.45, 2.232, 20.202], [1.27, 1.611, 24.634], [4.855, 1.397, 21.004], [0.677, 8.637, 19.071], [3.041, 7.662, 15.336], [3.717, 5.106, 24.578], [8.963, 1.602, 24.578], [5.228, 10.365, 12.09], [5.712, 8.206, 14.122], [0.396, 9.572, 13.776], [4.823, 5.916, 14.905], [4.728, 2.323, 12.594], [5.219, 3.113, 18.753], [1.362, 5.754, 17.121], [3.87, 9.834, 16.736], [3.315, 8.749, 13.013], [1.104, 1.613, 13.742], [8.975, 5.173, 11.744], [10.012, 6.912, 18.984], [7.224, 9.449, 13.852], [0.699, 4.392, 14.084], [10.468, 1.645, 17.376], [6.079, 0.044, 18.106], [6.541, 5.633, 18.281], [10.079, 8.564, 21.008]]}, "structure_after_r2SCAN": {"cell_angstrom": [10.5, 10.5, 30.0], "elements": "Si O O Si Si Si Si O O Si Si O Si O O O O O O Si O O Si O O O O Si O Si O Si O O O O O O Si O O O Si O Si O Si Si O Si O Si Si O O Si O O O O O O O Si O Si O O O O O O O O O Hf Hf Hf O O O Hf O Hf O Hf O Hf Hf Hf O O O Hf O O Hf Hf O O Hf Hf O O O Hf O O Hf O O Hf O O O O O Hf Hf O O Hf O O Hf O O Hf Hf O O O O O O O O O O O Hf O O O O O O Ba Ba O O Ba Ba O O O Po Ba Ba O Po O", "tags": "000110000011010101110110011001011111011101001111100011011110010010101010121212222212222122112112112121211122111211212122112212222111211211211122111111111111111111", "positions_angstrom": [[0.76, 0.581, 6.058], [4.452, 4.374, 8.223], [8.65, 3.185, 6.946], [2.438, 5.279, 11.19], [9.892, 4.242, 10.739], [4.683, 7.5, 6.757], [5.706, 1.906, 6.15], [0.191, 9.733, 6.764], [2.17, 0.05, 5.405], [8.631, 1.666, 6.357], [6.289, 7.268, 10.71], [4.677, 7.566, 10.556], [9.533, 9.768, 7.907], [7.277, 4.604, 13.794], [4.379, 6.017, 6.144], [0.927, 4.602, 11.167], [1.183, 1.844, 6.983], [1.152, 0.154, 11.477], [7.163, 3.406, 11.474], [8.214, 1.965, 11.945], [5.341, 3.475, 5.885], [5.585, 10.112, 9.486], [7.47, 4.838, 12.175], [3.704, 10.429, 7.66], [3.813, 7.754, 8.113], [6.548, 2.967, 15.846], [0.494, 7.052, 13.891], [9.352, 4.511, 7.55], [2.787, 3.875, 6.247], [2.46, 1.816, 14.683], [4.206, 8.718, 5.766], [7.685, 3.201, 14.702], [10.346, 9.782, 9.318], [7.467, 2.06, 13.492], [9.561, 2.76, 11.302], [7.4, 0.924, 10.923], [7.197, 1.58, 5.607], [6.984, 8.699, 11.078], [3.581, 3.417, 9.284], [6.452, 6.045, 11.761], [8.646, 0.603, 7.6], [2.863, 5.898, 12.564], [1.56, 3.396, 7.194], [2.054, 3.38, 8.739], [3.325, 7.607, 9.626], [3.006, 3.298, 14.274], [10.198, 8.18, 13.096], [0.309, 0.514, 12.869], [2.328, 8.843, 10.046], [7.62, 7.162, 7.906], [9.89, 1.242, 5.364], [4.726, 0.668, 8.69], [6.339, 10.208, 10.934], [3.482, 0.661, 14.194], [8.622, 8.436, 7.902], [0.828, 9.364, 10.53], [7.035, 6.776, 9.358], [4.033, 1.855, 9.616], [9.186, 3.251, 15.202], [9.582, 4.357, 9.146], [0.354, 4.46, 6.915], [0.158, 8.23, 11.487], [4.675, 0.869, 5.43], [4.265, 4.461, 6.599], [9.258, 0.732, 12.556], [3.661, 10.243, 6.035], [2.471, 6.268, 9.875], [8.454, 5.859, 7.321], [8.603, 8.057, 13.243], [5.608, 1.663, 7.767], [3.526, 4.08, 10.757], [6.298, 7.531, 7.018], [2.032, 1.678, 16.203], [6.151, 2.243, 24.424], [4.574, 9.051, 20.821], [4.713, 2.242, 22.898], [1.029, 7.718, 15.867], [9.969, 5.737, 22.894], [5.826, 10.99, 22.611], [8.596, 5.736, 24.362], [3.3, 7.497, 22.419], [9.963, 2.241, 22.895], [8.944, 10.139, 18.286], [4.711, 9.243, 22.904], [3.298, 10.995, 22.416], [7.299, 10.99, 23.996], [8.558, 3.981, 22.411], [3.486, 7.387, 20.2], [7.301, 7.489, 23.996], [7.302, 3.986, 23.994], [6.908, 7.97, 18.828], [7.753, 3.758, 18.435], [3.34, 9.247, 24.376], [8.064, 8.49, 17.091], [4.353, 7.301, 18.395], [8.552, 7.491, 22.411], [2.349, 1.027, 20.497], [5.475, 10.754, 19.962], [0.899, 9.242, 24.423], [7.428, 5.822, 20.154], [2.049, 7.491, 24.0], [8.768, 4.152, 20.148], [5.834, 3.99, 22.603], [1.284, 9.259, 17.123], [0.613, 11.005, 19.625], [3.667, 3.962, 20.157], [0.585, 3.989, 22.603], [6.157, 5.738, 24.424], [8.677, 11.007, 20.247], [6.865, 6.791, 16.564], [-0.239, 4.268, 18.817], [2.05, 3.989, 23.997], [7.196, 9.635, 20.554], [9.879, 5.876, 20.764], [0.578, 7.491, 22.61], [4.637, 5.754, 20.781], [0.576, 10.992, 22.61], [0.624, 6.002, 18.99], [2.046, 10.992, 24.0], [8.592, 9.241, 24.366], [7.022, 9.654, 15.826], [6.305, 2.562, 17.896], [3.342, 2.242, 24.372], [3.307, 3.988, 22.415], [8.257, 7.713, 20.367], [5.826, 7.492, 22.612], [0.905, 5.739, 24.423], [9.963, 9.242, 22.896], [4.718, 5.739, 22.899], [9.534, 8.194, 15.929], [3.419, 10.617, 19.236], [1.605, 7.918, 19.69], [8.548, 10.992, 22.409], [2.41, 5.501, 19.695], [9.535, 2.319, 20.766], [6.152, 9.24, 24.426], [7.063, 1.657, 19.788], [2.098, 2.813, 19.848], [0.899, 2.245, 24.425], [4.482, 2.032, 20.792], [0.332, 9.218, 18.836], [2.925, 7.811, 15.235], [3.345, 5.74, 24.368], [8.592, 2.236, 24.369], [5.301, 10.42, 12.113], [5.678, 8.07, 13.824], [0.366, 9.589, 13.695], [4.704, 5.96, 14.914], [4.781, 2.389, 12.634], [4.81, 3.694, 18.498], [1.04, 6.138, 16.992], [3.794, 9.956, 16.699], [3.281, 8.833, 12.951], [1.066, 1.674, 13.677], [8.985, 5.252, 11.681], [9.535, 7.536, 18.676], [7.112, 9.389, 13.837], [0.676, 4.499, 14.114], [10.457, 2.155, 17.444], [5.68, 0.644, 18.004], [6.106, 6.14, 18.394], [9.74, 9.168, 20.788]]}, "run_times": ["melt and quench of 2 cells with the learned potential PET-MAD, 64 runs (162 atoms): 1,970 to 12,846 s each on 4 vCPUs (AMD EPYC, Intel Xeon).", "r²SCAN relaxation, 128 runs (162 atoms): 371 to 2,532 s each on 16 vCPUs (AMD EPYC, Intel Xeon).", "HSE06 single point, 4 runs (162 atoms): 584 to 1,464 s each on 16 vCPUs (AMD EPYC, Intel Xeon)."]}